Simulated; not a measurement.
{"subject": "Diffusion of one Ru adatom on Ta(110) with Ga in a quarter of its top layer", "series": ["Adatoms on Ta(110) with Ga in a quarter of its top layer, in which the adatom changes", "Ru adatoms on Ta(110), with a solute in a quarter of its top layer, in which the solute changes"], "substrate": "The cell has Ga₄Ta₆₀ and one adatom, in 11.41 × 11.41 Å at 109°, and is 22.5 Å high. It was cut from the bcc crystal (a = 3.294 Å in r²SCAN+rVV10), with close-packed rows along x, and its lowest 32 atoms are held. The added element's arrangement is a chosen model, p(2×2), and wasn't compared with others, such as mixed, clustered or misfitted ones. The clean slab was relaxed in each semilocal method, also from one random shake, which found nothing lower by over 0.02 eV. No other reconstruction was tried, whatever the real face does.", "method": {"r²SCAN+rVV10": "Plane-wave PAW in the DFT code, with a cutoff of 450 eV (the middle of a smooth one), 3 × 3 k-points centred on Γ, Gaussian smearing of 0.15 eV extrapolated to zero, and a dipole correction. Spin is collinear, with a free moment. Each site and saddle is converged to 0.03 eV/Å on DFT's own forces, and each saddle's DFT curvature along its path is negative or nearly zero, unless a doubt says otherwise. Forces had an SCF tolerance of 1e-6 eV an atom, which is looser than the default. Each energy had the default, and the program's search for lower electronic states.", "PBEsol": "Converged in the same way at its own lattice constant (-0.4%), with a cutoff of 420 eV. Its points began at r²SCAN+rVV10's, and it had no search of its own for other sites or paths.", "RPBE": "Converged in the same way at its own lattice constant (+1.4%), with a cutoff of 420 eV. r²SCAN+rVV10's points didn't give its barriers, so it had a search of its own, from those paths.", "search": "The learned potential PET-MAD-S v1.6.0 and then PET-OMAD-S v1.0.0, corrected to this case's 44 r²SCAN+rVV10 points, proposed the structures. From 13 unlike places it found 2 sites and traced 6 paths between sites, and 5 exchanges with one surface atom, of which DFT followed the lowest if it came within about 0.6 eV of the hops. Every energy here is DFT's, but which sites a saddle joins, and the stability of each point in other directions, rest on that corrected potential.", "left_out": "The energies have no zero-point or thermal part, and no spin–orbit coupling. The cell is neutral, and the surface has no defects but those named."}, "known_errors": ["No measurement on a strained, capped, alloyed or partly covered metal was compared. Against 87 measured barriers on flat faces, mostly of metals, r²SCAN+rVV10's median error is 26% (0.08 eV), more often too high than too low, which misses our mark of 20%. Between cases that share an adatom or a substrate and differ by over 0.1 eV, it has the right order in 169 of 186 pairs, with a mean error of 47% of the mean difference. The measurements have errors too, and those of different laboratories sometimes differ severalfold. On the 67 that all three have, the median errors are 25% in r²SCAN+rVV10, 26% in PBEsol and 19% in RPBE.", "Against 26 measured adsorption energies of metal atoms, nearly all on metals, r²SCAN+rVV10's median error is 26% (0.53 eV; always guessing the measured median gives 15%), and it binds too strongly in 21. That misses our mark of 10%.", "A harder search from other starts, begun on another potential, was made for 24 random cases of this sort. It changed none of 31 barriers by over 0.03 eV, and 2 more had a value in only one of the searches. Rearranged structures are only met by chance, and it met one over 0.1 eV below the usual search's lowest in 1 of those cases. In one its lowest site was 1.6 eV (20%) higher.", "In 15 random cases on flat metals, two more layers with a finer k-mesh and more vacuum changed barriers by a mean of 0.01 eV (2% of their mean size) and at most 0.03 eV, and adsorption energies by a mean of 0.04 eV (1% or less of their mean size) and at most 0.14 eV. In 1 case the larger cell gave no barrier. In one more the two cells' lowest sites were unlike structures, 2.8 eV apart.", "In 11 random cases on flat metals, a wider cell changed barriers by a mean of 0.01 eV (3% of their mean size) and at most 0.07 eV, and adsorption energies by a mean of 0.04 eV (1% of their mean size) and at most 0.11 eV. In one more the two cells' lowest sites were unlike structures, 1.1 eV apart."], "meanings": "An adsorption energy is from the clean slab and the free atom, and is negative where the atom binds. A barrier for hopping is the highest saddle on the lowest route that was found from the adatom's lowest site to a copy of it, less that site's energy. A structure counts as rearranged, and not as a site, if an atom of the slab has left its place, or if the adatom lies over 2 Å below where it would touch the slab from above (by covalent radii). In an exchange the adatom takes a surface atom's place, and that atom becomes the adatom. Its barrier also counts from the lowest site.", "energies_eV": {"barrier for hopping, in the easiest direction": {"r²SCAN+rVV10": 1.258, "PBEsol": 1.221, "RPBE": 1.117}, "barrier for exchange with a surface atom": {"r²SCAN+rVV10": 0.931, "PBEsol": 0.824, "RPBE": 0.805}, "adsorption energy": {"r²SCAN+rVV10": -6.701, "PBEsol": -7.553, "RPBE": -6.155}}, "agreement_between_methods": ["The barrier for hopping spans 0.141 eV among these 3 methods, or 12% of their mean size.", "The adsorption energy spans 1.398 eV among these 3 methods, or 21% of their mean size.", "Of the easiest hop and exchange, exchange is lower in r²SCAN+rVV10, PBEsol and RPBE.", "They agree on the sign of each energy that more than one of them gives."], "rates_per_second": {"about": "At 25, 100, 250 and 400 °C, for crossing one copy of that saddle from the site that its barrier counts from, by transition-state theory with no tunnelling or recrossing. Every method takes r²SCAN+rVV10's prefactors, which treat the adatom alone, on a held slab, as a quantum harmonic oscillator. The prefactors haven't been checked against measurements, and an error of 0.1 eV in a barrier changes a rate 49-fold at 25 °C and 5.6-fold at 400 °C.", "hopping, in the easiest direction": {"prefactor": "3.6e12, 3.6e12, 3.6e12, 3.6e12 (from vibrations of 3.5, 5.0 and 5.7 THz at the site, and 4.0 and 6.8 THz across the saddle)", "r²SCAN+rVV10": "2.0e-9, 3.7e-5, 2.8e0, 1.4e3", "PBEsol": "8.3e-9, 1.2e-4, 6.3e0, 2.6e3", "RPBE": "4.8e-7, 3.0e-3, 6.3e1, 1.6e4", "fastest_over_slowest": "2.4e2, 80, 23, 11"}, "exchange with a surface atom": {"prefactor": "3.6e12, 3.6e12, 3.6e12, 3.6e12 (assumed to be that for hopping in the easiest direction, so these rates may be tenfold off or more)", "r²SCAN+rVV10": "6.7e-4, 9.7e-1, 3.9e3, 3.9e5", "PBEsol": "4.3e-2, 2.7e1, 4.2e4, 2.4e6", "RPBE": "9.0e-2, 4.9e1, 6.4e4, 3.4e6", "fastest_over_slowest": "1.3e2, 50, 16, 8.8"}}, "routes_in_r²SCAN+rVV10": {"barrier for hopping, in the easiest direction": "Routes of this height span the whole plane. On the corrected potential one of them has 3 moves, of 2.5, 3.4 and 2.5 Å, and advances by (-5.7, 0.0) Å.", "barrier for exchange with a surface atom": "On the corrected potential the Ga atom that is pushed out ends 3.2 Å from where the adatom was."}, "sites_and_saddles_in_r²SCAN+rVV10": {"lowest site": {"place": "a long bridge (the lattice's own site)", "nearest_neighbours_A": "1 Ta at 2.43, 1 Ga at 2.45, 2 Ta at 2.54", "height_over_the_clean_slab's_outermost_atom_A": 1.27, "most_displaced_atom_of_the_slab": "Ta, by 0.43 Å", "adatom's_Bader_charge_e": -0.99, "adatom's_Hirshfeld_moment_muB": 0.0, "change_in_the_work_function_eV": -0.15, "atoms_around_the_adatom_A": "Ru 0.00 0.00 0.00; Ta -1.17 -1.65 -1.34; Ga 1.17 1.66 -1.37; Ta 1.79 -1.22 -1.32; Ta -1.75 1.28 -1.32; Ta 0.00 -0.01 -3.50"}, "saddle of the hop": {"energy_over_the_lowest_site_eV": 1.258, "place": "a short bridge", "nearest_neighbours_A": "2 Ta at 2.35", "height_over_the_clean_slab's_outermost_atom_A": 1.73, "most_displaced_atom_of_the_slab": "Ga, by 0.38 Å", "adatom's_Bader_charge_e": -0.79, "adatom's_Hirshfeld_moment_muB": 0.0, "change_in_the_work_function_eV": -0.14, "adatom's_rough_share_of_the_motion_along_the_path": 0.88, "atoms_around_the_adatom_A": "Ru 0.00 0.00 0.00; Ta 0.72 -1.35 -1.78; Ta -0.44 1.47 -1.79; Ga -2.08 -1.07 -1.59; Ta 2.38 1.34 -1.73; Ta -3.32 1.44 -1.86; Ga 3.60 -1.24 -1.77"}, "saddle of the exchange": {"energy_over_the_lowest_site_eV": 0.931, "nearest_neighbours_A": "1 Ga at 2.44, 2 Ta at 2.46, 1 Ta at 2.47, 1 Ta at 2.91", "height_over_the_clean_slab's_outermost_atom_A": 0.75, "most_displaced_atom_of_the_slab": "Ga, by 1.43 Å, with its neighbours 1 Ru at 2.44, 1 Ta at 2.58, 2 Ta at 2.68 Å", "adatom's_Bader_charge_e": -1.14, "adatom's_Hirshfeld_moment_muB": -0.01, "cell's_moment_muB": 0.45, "change_in_the_work_function_eV": 0.13, "adatom's_rough_share_of_the_motion_along_the_path": 0.7, "atoms_around_the_adatom_A": "Ru 0.00 0.00 0.00; Ga 1.41 1.99 0.13; Ta -2.04 1.06 -0.88; Ta 1.68 -1.57 -0.88; Ta -1.36 -1.93 -0.72; Ta -0.20 -0.28 -2.89; Ta -0.24 3.83 -0.89; Ta 3.70 1.05 -0.89; Ta -1.15 2.45 -3.09; Ta 2.69 -0.27 -3.09; Ta 1.73 2.45 -2.92"}, "end of the exchange": {"nearest_neighbours_A": "1 Ga at 2.46, 1 Ta at 2.62, 1 Ta at 2.67, 2 Ta at 2.68, 2 Ta at 2.81", "height_over_the_clean_slab's_outermost_atom_A": -0.21, "most_displaced_atom_of_the_slab": "Ga, by 2.29 Å, with its neighbours 1 Ru at 2.46, 1 Ta at 2.60, 2 Ta at 2.86 Å", "place": "in the place of the atom that it pushed out", "adatom's_Bader_charge_e": -1.41, "adatom's_Hirshfeld_moment_muB": 0.0, "change_in_the_work_function_eV": 0.01, "atoms_around_the_adatom_A": "Ru 0.00 0.00 0.00; Ga 0.92 1.30 1.88; Ta -0.93 -1.31 -2.08; Ta 0.98 1.38 -2.06; Ta 0.91 -2.51 0.13; Ta -2.68 0.02 0.13; Ta 2.81 0.03 0.16; Ta -0.91 2.65 0.16; Ta -1.90 1.40 -2.12; Ta 1.95 -1.32 -2.12; Ta -1.94 -2.74 0.17; Ta 2.03 2.87 0.14"}, "other site 1": {"energy_over_the_lowest_site_eV": 0.292, "place": "0.4 Å from a threefold site", "nearest_neighbours_A": "2 Ta at 2.43, 1 Ta at 2.53", "height_over_the_clean_slab's_outermost_atom_A": 1.6, "most_displaced_atom_of_the_slab": "Ga, by 0.14 Å", "adatom's_Bader_charge_e": -0.92, "adatom's_Hirshfeld_moment_muB": 0.0, "change_in_the_work_function_eV": -0.11, "atoms_around_the_adatom_A": "Ru 0.00 0.00 0.00; Ta 1.25 1.16 -1.73; Ta -0.68 -1.57 -1.73; Ta -1.64 1.16 -1.53; Ga 2.16 -1.53 -1.52; Ta 0.34 -0.24 -3.96"}}, "in_the_other_searches": {"RPBE": {"lowest site": {"place": "a long bridge (the lattice's own site)", "nearest_neighbours_A": "1 Ta at 2.46, 1 Ga at 2.49, 2 Ta at 2.58", "size_of_the_adatom's_moment_muB": 0.0}, "saddle of the easiest hop": {"place": "0.2 Å from a short bridge", "nearest_neighbours_A": "1 Ta at 2.35, 1 Ga at 2.43, 1 Ta at 2.76", "size_of_the_adatom's_moment_muB": 0.0}}}, "clean_surface": {"work_function_eV": {"r²SCAN+rVV10": 4.5, "PBEsol": 4.47, "RPBE": 4.24}, "top_layer's_d_band_centre_from_the_Fermi_level_eV": {"r²SCAN+rVV10": {"Ta": 1.15}}}, "free_atom": {"moment_muB": {"r²SCAN+rVV10": 4.0, "PBEsol": 4.0, "RPBE": 4.0}}, "run_times": ["r²SCAN+rVV10 relaxation of a bulk metal in the DFT code (1 atoms): 12 s on 8 vCPUs (AMD EPYC).", "r²SCAN+rVV10 relaxation of a clean slab (64 atoms): 879 s on 16 vCPUs (AMD EPYC).", "search for sites and paths on the learned potential PET-MAD-S v1.6.0 (65 atoms): 708 s on 8 vCPUs (Intel Xeon).", "r²SCAN+rVV10 single points that steer the search in the DFT code, 11 runs (65 atoms): 426 to 1,599 s each on 16 vCPUs (AMD EPYC, AMD EPYC 9755, Intel Xeon, Intel Xeon 6975P-C).", "search for sites and paths on the learned potential PET-OMAD-S v1.0.0, corrected to the DFT points so far, 6 runs (65 atoms): 323 to 760 s each on 8 vCPUs (AMD EPYC, Intel Xeon).", "r²SCAN+rVV10 points that settle a minimum, and its search for lower states, in the DFT code, 3 runs (65 atoms): 1,753 to 3,693 s each on 16 vCPUs (AMD EPYC, Intel Xeon, Intel Xeon 6975P-C).", "r²SCAN+rVV10 points that settle a saddle, and its search for lower states, in the DFT code, 4 runs (65 atoms): 3,349 to 8,664 s each on 16 vCPUs (AMD EPYC, Intel Xeon).", "r²SCAN+rVV10 single point of a clean slab, with the search for lower states, in the DFT code (64 atoms): 937 s on 16 vCPUs (AMD EPYC).", "r²SCAN+rVV10 states of a free atom in the DFT code (1 atoms): 40 s on 8 vCPUs (AMD EPYC).", "r²SCAN+rVV10 single points for the adatom's vibrations in the DFT code, 2 runs (65 atoms): 434 to 697 s each on 16 vCPUs (AMD EPYC, Intel Xeon 6975P-C).", "PBEsol relaxation of a bulk metal in the DFT code (1 atoms): 8 s on 8 vCPUs (AMD EPYC).", "PBEsol relaxation of a clean slab, 2 runs (64 atoms): 69 to 1,706 s each on 16 vCPUs (Intel Xeon).", "PBEsol single point of a clean slab, with the search for lower states, in the DFT code (64 atoms): 1,041 s on 16 vCPUs (Intel Xeon).", "PBEsol states of a free atom in the DFT code (1 atoms): 14 s on 8 vCPUs (AMD EPYC).", "PBEsol points that settle a minimum, and its search for lower states, in the DFT code, 2 runs (65 atoms): 791 to 1,049 s each on 16 vCPUs (AMD EPYC, Intel Xeon 6975P-C).", "PBEsol points that settle a saddle, and its search for lower states, in the DFT code, 3 runs (65 atoms): 944 to 1,995 s each on 16 vCPUs (AMD EPYC, AMD EPYC 9755, Intel Xeon).", "RPBE relaxation of a bulk metal in the DFT code (1 atoms): 9 s on 8 vCPUs (AMD EPYC).", "RPBE relaxation of a clean slab, 2 runs (64 atoms): 122 to 1,297 s each on 16 vCPUs (Intel Xeon).", "RPBE single point of a clean slab, with the search for lower states, in the DFT code (64 atoms): 861 s on 16 vCPUs (Intel Xeon 6975P-C).", "RPBE states of a free atom in the DFT code (1 atoms): 16 s on 8 vCPUs (AMD EPYC).", "RPBE points that settle a minimum, and its search for lower states, in the DFT code, 3 runs (65 atoms): 686 to 1,473 s each on 16 vCPUs (AMD EPYC, Intel Xeon, Intel Xeon 6975P-C).", "RPBE points that settle a saddle, and its search for lower states, in the DFT code, 3 runs (65 atoms): 1,044 to 1,289 s each on 16 vCPUs (AMD EPYC, Intel Xeon).", "RPBE single points that steer the search in the DFT code, 3 runs (65 atoms): 117 to 1,180 s each on 16 vCPUs (Intel Xeon, Intel Xeon 6975P-C)."]}